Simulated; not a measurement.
{"property": "core-level binding energies and their shifts (XPS)", "surface": "hydroxylated monoclinic ZrO₂(-111), with 4.5 bridging OH per nm²", "species": "butanal (butanal), adsorbed whole. Its O is bonded to 1 Zr of the surface; 1 of its C is bonded to 1 O of the surface. Within the slab 1 Zr–O bond opened.", "structure_from": "r²SCAN+rVV10 in our DFT code relaxed it, after a search with a learned potential. It's the lowest structure found in which the adsorbate stays whole, and its reactions, which may lead lower, weren't searched for. In that functional it lies at -1.40 eV from the clean slab and the free adsorbate.", "series": ["Core levels after adsorption of aldehydes and ketones on hydroxylated monoclinic ZrO₂(-111), with 4.5 bridging OH per nm², changing the groups on the carbonyl", "Core levels after adsorption of butanal on hydroxylated crystalline oxides, changing the oxide"], "slab": "The slab was cut from the bulk crystal, with 3 trilayers, of which the lowest is held. Water was split on it, at places that were sought with the learned potential PET-MAD and ranked in r²SCAN+rVV10. Its back has the same ending, which is held too. Here its cell has 20 H, 79 O, 36 Zr and 4 C in all, on 1.33 nm², which makes 0.75 of the added species per nm². Every OH bridges two Zr, whereas half of those on the like face of HfO₂ are terminal, so the two differ in their sites as well as their cation.", "definition": "A binding energy is the energy that takes one electron out of that atom's core shell, with the other electrons relaxed and the nuclei held, as in the main line of an X-ray photoelectron spectrum (XPS). It counts from the clean face's vacuum level, with the substrate's own lines held where they are on the clean face, as spectra are aligned in practice. A measured spectrum counts from the sample's Fermi level, and so lies several eV lower, so it's the distances between the lines here, the substrate's included, that compare with one. A shift is this line less the other, so that a positive one is a higher binding energy. Its initial-state part is the change in the depth of the shell's Kohn–Sham level without a hole, and its final-state part is the rest, which is negative where the hole is better screened. Satellites, multiplets and vibrations are left out.", "method": "Plane-wave PAW DFT in VASP 6.6.1, in r²SCAN, HSE06 and PBEsol, all on that one structure, with a cutoff of 450 eV, real-space projectors, Gaussian smearing of 0.05 eV, the Γ point, and the Coulomb kernel cut off across the vacuum. The PAW files are H, O, Zr_sv and C. Each energy is the difference of two self-consistent total energies, with and without the hole (ΔSCF). The hole is spherical and has no spin, and the rest of the core is frozen. The runs have no spin. The electron leaves the slab. Our own classical correction turns the thin slab, with a hole in every cell, into a thick solid with one hole. It treats the hole as a charge in a layered dielectric (after Komsa and Pasquarello, Phys. Rev. Lett. 110, 095505, 2013), whose permittivity is the slab's own answer to a field in r²SCAN. With a hole the bands' fillings are held, with few or no empty bands, so VASP's warnings of too few bands and of their order are expected. The energy is minimised until a step gains under 3 meV, or for at most 16 steps (twice, if those still gain over 30), in PBEsol from the ground state's orbitals, and then in each other functional from the last one's. That aims at the state which grows out of the ground state, though where the hole pulls an empty level down, electrons can drift into it. Charges are Bader's, from critic2, and count the hole's own. They're only a rough guide to a shift, since a hole makes its atom's basin swell, and the border between two atoms of one element moves easily. So a species' gain of Bader electrons overstates what the hole draws from the slab, most of all where its atom is bonded to the surface. A bond here is a distance within about 0.4 Å of the sum of two covalent radii.", "scale": "The calculation gives only differences, so each functional is made to match one measured line of each element, which no shift depends on: O 1s at 539.9 eV in H2O gas (as given by Ozaki et al., 2016); C 1s at 290.84 eV in CH4 gas (as given by Wang and Chong, 2025); Zr 3d5/2 at 178.8 eV from the Fermi level in zirconium (as given by the X-Ray Data Booklet), with HSE06 made to match r²SCAN on ZrCl4 gas instead. ", "known_errors": "Our lab check was on OH, water and small molecules on oxides, half of them on TiO₂. r²SCAN missed 14 measured shifts between two lines of one element in one sample by 0.30 eV on average, or 11% of their mean size (HSE06 by 0.31 eV and PBEsol by 0.29 eV), and by 1.1 at most, and had the right sign in 14 of the 14 of 0.2 eV or more. It missed 4 distances between lines of unlike elements by 0.34 eV on average, or 0.16% (HSE06 by 0.26 eV and PBEsol by 0.53 eV), and by 0.5 at most. That met our own marks. It had no case like this one, with such a species on this sort of substrate, so these values' errors may be larger. A transition metal's own line in a compound is less sure: r²SCAN missed 6 measured shifts of Ti, Cr, Fe and Co between gases by 0.45 eV on average, or 18% (HSE06 by 0.30 eV). The scale of Zr is set in a metallic crystal, and carries over to other materials less well. On such scales r²SCAN's binding energies of gases were off from measurements by -0.1 to +0.1 eV for Sn, -1.2 to -0.3 eV for Ti, -1.1 to -0.3 eV for Cr, +0.3 to +0.4 eV for Fe and +0.2 to +0.9 eV for Co (at most 0.3%), and no other element was tested. A distance between such a line and another element's has that error too, and shifts between like compounds should be surer. On the molecules by which we chose the PAW files, r²SCAN's shifts differed on average from those of all-electron PySCF, whose whole core relaxes, by 0.03 eV for O (2%; 8 molecules; 0.05 eV in the final-state part alone), 0.05 eV for C (1%; 10 molecules; 0.03 eV in the final-state part alone) and 0.05 eV for Zr (2%; 4 molecules; 0.05 eV in the final-state part alone). In tests on a few insulators and semiconductors, a line moved by 0.03 eV on average and 0.16 at most with the holes twice as far apart, at the same coverage (21 holes, in PBEsol); by 0.03 eV on average and 0.10 at most with a thicker slab (9 holes, in PBEsol); by 0.01 eV on average and 0.08 at most with a finer k-mesh (15 holes, in PBEsol); by 0.03 eV on average and 0.13 at most with a cutoff of 600 eV and exact projectors (9 holes, in r²SCAN). Between our thin slabs of one compound, the distance of the substrate's own lines from each other varies by up to about 0.4 eV (0.7 in SrTiO₃). No shift of a surface species from a free molecule was checked against measurements, and such a one also has the error of the face's vacuum level. The lines are for this coverage, and include the field of the species in the other cells. In three PBEsol tests outside metals, a quarter of the coverage moved a line by 0.14 to 0.37 eV, or 14 to 27% of the species' change to the vacuum level. A line also depends on its structure: bonds 0.02 Å shorter moved one molecule's Hf 4f by 0.22 eV.", "substrate": {"about": "Its own lines are of a hole on one atom near the clean slab's middle, which is only 5 Å under its outermost atoms, moved by their initial-state shifts to the mean of that element's atoms there.", "binding_energy_eV": {"Zr 3d5/2": {"r²SCAN": 186.1, "HSE06": 186.12, "PBEsol": 185.78}, "O 1s": {"r²SCAN": 534.66, "HSE06": 534.63, "PBEsol": 534.83}}, "standard_deviation_of_those_atoms'_levels_in_r²SCAN_eV": {"Zr": 0.05, "O": 0.22}, "electronic_permittivity_in_the_slab's_middle_in_r²SCAN": 4.9, "change_of_the_vacuum_level_from_the_clean_face's_in_r²SCAN_eV": -0.19}, "lines": [{"line": "O 1s", "atom": "O1", "which_is": "O in butanal, bonded to C, and to Zr of the surface", "atoms_like_it_with_itself": 1, "bond_lengths_ang": {"C": [1.36], "surface Zr": [2.05]}, "height_over_the_clean_face's_outermost_heavy_atom_ang": 0.4, "binding_energy_eV": {"r²SCAN": 535.4, "HSE06": 535.35, "PBEsol": 535.5}, "shifts": [{"from": "the substrate's own line", "eV": {"r²SCAN": 0.74, "HSE06": 0.72, "PBEsol": 0.67}, "initial-state_part_in_r²SCAN_eV": -0.11, "final-state_part_in_r²SCAN_eV": 0.85}, {"from": "free butanal's O bonded to C", "eV": {"r²SCAN": -2.8, "HSE06": -2.85, "PBEsol": -2.79}, "initial-state_part_in_r²SCAN_eV": -0.76, "final-state_part_in_r²SCAN_eV": -2.04}], "in_r²SCAN": {"bader_charge_without_and_with_the_hole_e": [-1.27, -0.74], "species'_gain_of_bader_electrons_with_the_hole": 0.3, "correction_for_the_hole's_images_already_included_eV": 2.55}}, {"line": "C 1s", "atom": "C2", "which_is": "C in butanal, bonded to H, O and C, and to O of the surface", "atoms_like_it_with_itself": 1, "bond_lengths_ang": {"H": [1.1], "O": [1.36], "C": [1.52], "surface O": [1.49]}, "height_over_the_clean_face's_outermost_heavy_atom_ang": 1.3, "binding_energy_eV": {"r²SCAN": 292.32, "HSE06": 292.44, "PBEsol": 292.26}, "shifts": [{"from": "free butanal's C bonded to H, O and C", "eV": {"r²SCAN": -1.33, "HSE06": -1.34, "PBEsol": -1.33}, "initial-state_part_in_r²SCAN_eV": 0.43, "final-state_part_in_r²SCAN_eV": -1.76}], "in_r²SCAN": {"bader_charge_without_and_with_the_hole_e": [1.05, -0.04], "species'_gain_of_bader_electrons_with_the_hole": 0.57, "correction_for_the_hole's_images_already_included_eV": 2.69}}, {"line": "C 1s", "atom": "C3", "which_is": "C in butanal, bonded to 2 H and 2 C", "atoms_like_it_with_itself": 2, "bond_lengths_ang": {"H": [1.09, 1.09], "C": [1.52, 1.53]}, "height_over_the_clean_face's_outermost_heavy_atom_ang": 2.6, "binding_energy_eV": {"r²SCAN": 289.68, "HSE06": 289.72, "PBEsol": 289.71}, "shifts": [{"from": "free butanal's C bonded to 2 H and 2 C (the one at 291.14 eV in r²SCAN, 1.50 and 1.52 Å from its heavy neighbours)", "eV": {"PBEsol": -1.47}, "initial-state_part_in_r²SCAN_eV": -0.36, "final-state_part_in_r²SCAN_eV": -1.1}], "in_r²SCAN": {"bader_charge_without_and_with_the_hole_e": [0.12, -1.06], "species'_gain_of_bader_electrons_with_the_hole": 0.18, "correction_for_the_hole's_images_already_included_eV": 2.91}}, {"line": "C 1s", "atom": "C4", "which_is": "C in butanal, bonded to 3 H and C", "atoms_like_it_with_itself": 1, "bond_lengths_ang": {"H": [1.09, 1.09, 1.09], "C": [1.52]}, "height_over_the_clean_face's_outermost_heavy_atom_ang": 3.9, "binding_energy_eV": {"r²SCAN": 289.95, "HSE06": 289.97, "PBEsol": 289.94}, "shifts": [{"from": "free butanal's C bonded to 3 H and C", "eV": {"r²SCAN": -0.84, "HSE06": -0.83, "PBEsol": -0.87}, "initial-state_part_in_r²SCAN_eV": -0.01, "final-state_part_in_r²SCAN_eV": -0.83}], "in_r²SCAN": {"bader_charge_without_and_with_the_hole_e": [0.0, -1.1], "species'_gain_of_bader_electrons_with_the_hole": 0.09, "correction_for_the_hole's_images_already_included_eV": 3.11}}, {"line": "Zr 3d5/2", "atom": "Zr5", "which_is": "surface Zr bonded to 6 O, and to O of the species", "atoms_like_it_with_itself": 1, "bond_lengths_ang": {"O": [2.09, 2.13, 2.17, 2.21, 2.21, 2.35], "species O": [2.05]}, "height_over_the_clean_face's_outermost_heavy_atom_ang": -1.6, "binding_energy_eV": {"r²SCAN": 186.04, "HSE06": 186.06, "PBEsol": 185.72}, "shifts": [{"from": "the substrate's own line", "eV": {"r²SCAN": -0.06, "HSE06": -0.06, "PBEsol": -0.07}, "initial-state_part_in_r²SCAN_eV": -0.17, "final-state_part_in_r²SCAN_eV": 0.11}], "in_r²SCAN": {"bader_charge_without_and_with_the_hole_e": [2.66, 2.7], "correction_for_the_hole's_images_already_included_eV": 2.32}}, {"line": "O 1s", "atom": "O6", "which_is": "surface O bonded to H and Zr, and to C of the species", "atoms_like_it_with_itself": 1, "bond_lengths_ang": {"H": [0.97], "Zr": [2.31], "species C": [1.49]}, "height_over_the_clean_face's_outermost_heavy_atom_ang": 0.8, "binding_energy_eV": {"r²SCAN": 537.62, "HSE06": 537.65, "PBEsol": 537.63}, "shifts": [{"from": "the substrate's own line", "eV": {"r²SCAN": 2.96, "HSE06": 3.01, "PBEsol": 2.8}, "initial-state_part_in_r²SCAN_eV": 1.7, "final-state_part_in_r²SCAN_eV": 1.26}], "in_r²SCAN": {"bader_charge_without_and_with_the_hole_e": [-1.23, null], "correction_for_the_hole's_images_already_included_eV": 2.6}}], "agreement_of_the_functionals": {"shifts_whose_sign_they_agree_on": 6, "shifts_whose_sign_they_disagree_on": 0, "other_shifts_within_0.1_eV_of_zero_in_one_or_more": 1, "their_mean_span": "0.06 eV, or 4% of the shifts' mean size"}, "clean_face's_top_atoms'_binding_energies_in_r²SCAN_eV": ["O bonded to H and 2 Zr, 0.0 Å deep: 535.68", "O bonded to H and 2 Zr, 0.3 Å deep: 536.22", "Zr bonded to 7 O, 1.2 Å deep: 186.55", "O bonded to 3 Zr, 1.2 Å deep: 534.07", "Zr bonded to 6 O, 1.7 Å deep: 185.88", "O bonded to 4 Zr, 2.6 Å deep: 534.58", "Zr bonded to 7 O, 2.0 Å deep: 186.24", "O bonded to 3 Zr, 1.8 Å deep: 534.34", "O bonded to 3 Zr, 2.8 Å deep: 534.17"], "structure": {"about": "In Å, with z along the outward normal. The atoms with lines are numbered, and the rest of the species and the slab's nearest atoms follow.", "cell_ang": [[11.97, 0.0, 0.0], [-4.981, 11.115, 0.0], [0.0, 0.0, 25.0]], "atoms": ["O1 0.00 0.00 0.00", "C2 1.00 0.18 0.89", "C3 0.47 0.63 2.25", "C4 -1.01 2.25 3.50", "Zr5 -0.06 -0.24 -2.04", "O6 1.96 1.21 0.41", "C -0.32 1.93 2.18", "H -1.57 3.19 3.44", "H -0.29 2.34 4.32", "H -1.72 1.46 3.77", "H -1.06 1.87 1.38", "H 0.34 2.77 1.93", "H -0.18 -0.17 2.61", "H 1.30 0.72 2.95", "H 1.65 -0.70 0.98", "H 1.52 2.08 0.42", "O -2.04 -0.84 -1.77", "O 0.32 -2.22 -2.74", "O -1.20 1.60 -2.10", "O 1.18 1.36 -2.91", "O 2.05 -0.71 -1.56", "Zr 2.95 1.29 -1.67", "O -0.48 -0.29 -4.35", "O 1.84 3.20 -1.28", "H -0.58 4.68 -0.14", "O -1.09 4.04 -0.65", "H -1.21 -2.71 -0.17", "O 4.65 0.25 -0.69", "H 5.14 0.80 -0.07", "Zr -3.19 0.98 -2.06", "Zr 0.64 -2.11 -4.84", "Zr 0.04 3.21 -2.37", "Zr 2.46 -2.68 -2.04", "Zr 0.83 1.26 -5.14", "O 4.39 2.91 -1.58", "O 1.97 -0.55 -4.98"]}, "run_times": ["the ground state of a slab in VASP, in PBEsol and then r²SCAN and then HSE06, with its answer to a field (139 atoms): 3,251 s on 16 vCPUs (Intel Xeon).", "a core hole of a slab in VASP, in PBEsol and then r²SCAN and then HSE06, 6 runs (139 atoms): 1,472 to 3,336 s each on 16 vCPUs (AMD EPYC, Intel Xeon)."]}